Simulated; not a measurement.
{"formula": "Zr3Pd2Zn9", "space_group": "Immm", "property": "Bader charges", "method": {"name": "r²SCAN, with Bader's analysis of the density", "program": "our DFT code", "known_error": "In our tests on over 100 crystals, our DFT code's and VASP's mean charges of an element differed by 0.01 e in the median, and by about 0.3 e at most, in perchlorates, where our DFT code's match a calculation with all the electrons."}, "notes": ["Sites are numbered by element in the order of the structure's list, and are given only where an element's atoms differ by 0.05 e or more.", "A Bader charge is not an oxidation state: in a salt it's usually smaller, and in an alloy it also counts how the atoms share the space.", "Our own script averages the atoms' charges, and gives any maximum of the density on a bond between two like atoms of a non-metal or metalloid to those atoms.", "Electrons between the atoms, as in an electride, count as an atom's unless the density has a maximum there."], "values": {"mean_charges_e": {"Zr": 1.52, "Pd": -0.9, "Zn": -0.31}, "charges_of_unlike_sites_e": {"Zr1": 1.47, "Zr2": 1.55, "Zn1": 0.11, "Zn2": -0.3, "Zn3": -0.42}, "mean_basin_volumes_Å3": {"Zr": 15.7, "Pd": 18.9, "Zn": 15.3}}, "structure": {"cell": {"a": 4.193, "b": 8.643, "c": 12.277}, "sites": [["Zr", "2a", 0, 0, 0], ["Zr", "4i", 0, 0, 0.2971], ["Pd", "4h", 0, 0.176, 0.5], ["Zn", "2d", 0.5, 0, 0.5], ["Zn", "8l", 0, 0.2794, 0.1363], ["Zn", "8l", 0, 0.3632, 0.3398]], "relaxed_in": "r²SCAN", "starting_structure": "a calculated one from the Alexandria database"}, "ground_state": {"method": "r²SCAN", "program": "our DFT code", "energy_above_hull_meV_per_atom": 32, "magnetic_order": "none"}, "run_times": {"this_property": ["Our DFT code, r²SCAN single point with Bader charges (14 atoms, 400 k-points): 18 s on 16 vCPUs (AMD EPYC)."]}}